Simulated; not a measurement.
{"formula": "HfTi3Nb2", "space_group": "C2/m", "property": "altermagnetism and spin splitting", "method": {"name": "r²SCAN", "program": "dft", "known_error": "Its classing of a given order agreed with a second analysis for all 137 antiferromagnets in our tests, so it is as sure as the calculated order and structure."}, "notes": ["The values leave out spin–orbit coupling.", "The remaining notes are on the crystal's structure and ground state.", "r²SCAN can give a metal moments that are too large, or that the real one lacks, and can choose the wrong order."], "values": {"is_altermagnet": false, "largest_spin_moment_within_a_sphere_μB": 0.81}, "structure": {"cell": {"a": 10.056, "b": 4.749, "c": 9.286, "beta": 93.41}, "sites": [["Hf", "4i", 0.0874, 0, 0.3735], ["Ti", "4i", 0.0859, 0, 0.887], ["Ti", "4i", 0.254, 0, 0.1214], ["Ti", "4i", 0.4054, 0, 0.3804], ["Nb", "4i", 0.2431, 0, 0.6484], ["Nb", "4i", 0.4195, 0, 0.8777]], "relaxed_in": "r²SCAN", "starting_structure": "a calculated one from the Alexandria database"}, "ground_state": {"method": "r²SCAN", "program": "dft", "energy_above_hull_meV_per_atom": 89, "magnetic_order": "antiferromagnetic"}, "notes_on_the_results": {"notes": ["In the calculated order, spins are parallel out to 2.77 Å, and opposed in all of the Ti1–Ti1 pairs at 2.80 Å and in none of the Ti3–Ti3 pairs at 2.84 Å. An element's sites are numbered as they come in the structure. The real crystal's pattern can be another.", "It isn't an altermagnet, since a translation takes one spin's atoms to the other's, which makes the two spins' bands the same at every k-point. None of the orders that were searched is one."]}}